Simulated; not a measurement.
{"formula": "VFe4Rh", "space_group": "F-43m", "property": "relaxed structure and formation energy", "method": {"name": "r²SCAN", "program": "dft", "known_error": "On magnetic metals in our tests, it missed measured formation enthalpies by 0.08 eV per atom and volumes by 2% on average. Its competing phases and elements may have used any of our builds. Put on one zero, their energies agreed within 0.13 meV per atom in nine of ten, but about one magnetic run in fifty ended in another state."}, "notes": ["A learned potential took the relaxation's first steps, and DFT finished it. No distortion of lower symmetry was looked for, except any that an order of spins or orbitals brings, so the crystal may be unstable against one.", "The hull is built from a list of measured and predicted phases of these elements, in the same method. Most of those were relaxed by a learned potential and then loosely by DFT, which in a few left the potential's cell as it was.", "In our tests the cohesive energies of 22 transition metals missed by 0.4 eV per atom on average, and a compound carries its elements' errors in proportion.", "The states at the Fermi level are averaged over about 0.1 eV.", "The formation energy is relative to bcc V, ferromagnetic bcc Fe and fcc Rh.", "Our list of phases has no other structure of this formula, so none was compared.", "r²SCAN puts the magnetic metals Cr, Fe and Co too low in energy beside many of their compounds, so one that has been made can seem unstable, most of all where that element is among its competing phases. In our tests, the formation energies of CoSb, Co₂P, Zr₂Co, HfCo₂, FeGe, FeSi and Cr₃Si lay about 0.1 to 0.2 eV per atom above measured ones, but those of Pt's alloys with Cr or Fe (CrPt₃, FePt, FePt₃ and Fe₃Pt) lay about as far below.", "The calculation leaves out spin–orbit coupling, which is strong on Rh, and can change or remove the moments, and with them the order and any gap.", "r²SCAN can give a metal moments that are too large, or that the real one lacks, and can choose the wrong order."], "structure": {"cell": {"a": 6.725}, "sites": [["V", "4a", 0, 0, 0], ["Fe", "16e", 0.6251, 0.6251, 0.6251], ["Rh", "4c", 0.25, 0.25, 0.25]], "relaxed_in": "r²SCAN", "before_relaxation": {"source": "a calculated one from the Alexandria database", "space_group": "F-43m", "cell": {"a": 6.618}, "sites": [["V", "4a", 0, 0, 0], ["Fe", "16e", 0.625, 0.625, 0.625], ["Rh", "4c", 0.25, 0.25, 0.25]]}}, "values": {"formation_energy_eV_per_atom": -0.044, "energy_above_hull_meV_per_atom": 131, "cohesive_energy_eV_per_atom": 4.84, "band_gap_eV": 0.0, "states_at_fermi_level_per_eV_per_atom": 1.16, "unenhanced_sommerfeld_coefficient_mJ_per_K2_per_mol_of_atoms": 2.74, "density_g_per_cm3": 8.24, "volume_Å3_per_atom": 12.67, "magnetic_order": "ferrimagnetic", "kind_of_order_is_decided_in_this_method": true, "net_moment_μB_per_formula_unit": 8.75, "dimensions_of_bonding": 3, "is_polar": false, "nearest_neighbours_Å": {"Fe–Fe": 2.38, "Fe–Rh": 2.79, "V–Fe": 2.79}, "neighbours": {"V": "12 Fe at 2.79 Å and 4 Rh at 2.91 Å", "Fe": "6 Fe at 2.38 Å, 3 V at 2.79 Å and 3 Rh at 2.79 Å [icosahedron]", "Rh": "12 Fe at 2.79 Å and 4 V at 2.91 Å"}, "lowest_mixture_of_other_formulas": [{"formula": "VFe7", "space_group": "I4/mmm", "share_of_atoms": 0.533, "formation_energy_eV_per_atom": -0.08, "structure_is_from": "our own calculations"}, {"formula": "Fe3Rh", "space_group": "P4/mmm", "share_of_atoms": 0.267, "formation_energy_eV_per_atom": -0.165, "structure_is_from": "Alexandria"}, {"formula": "VRh", "space_group": "Cmmm", "share_of_atoms": 0.2, "formation_energy_eV_per_atom": -0.442, "structure_is_from": "the Materials Project"}], "energy_above_that_mixture_meV_per_atom": 131}, "run_times": {"relaxation_and_ground_state": ["The learned potential PET-OMat, first guess at the structure, which DFT may not use (6 atoms): 8 s on 4 vCPUs (AMD EPYC).", "r²SCAN single point (6 atoms, 5×5×5 k-mesh, spin-polarised): 17 s on 4 vCPUs (Intel Xeon).", "r²SCAN relaxation (6 atoms, 8×8×8 k-mesh, spin-polarised, 5 steps): 24 s on 4 vCPUs (Intel Xeon).", "r²SCAN relaxation (12 atoms, 256 k-points, spin-polarised, 8 steps): 64 s on 16 vCPUs (Intel Xeon).", "r²SCAN single point, 13 runs: from 5 s (6 atoms, 432 k-points, light settings) to 34 s (12 atoms, 216 k-points, spin-polarised, light settings) on 4 vCPUs (Intel Xeon), summing to 3.9 min.", "r²SCAN single point, 2 runs (12 atoms, spin-polarised): 13 s (216 k-points, light settings) and 52 s (576 k-points) on 16 vCPUs (Intel Xeon).", "r²SCAN single point with band energies (6 atoms, 11×11×11 k-mesh, bands at 108 k-points, spin-polarised): 43 s on 4 vCPUs (Intel Xeon).", "Together these used 56 vCPU-minutes."]}}